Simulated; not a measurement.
{"material": "Hf₅Ga₃ on 4H-SiC(000-1)", "family": "contacts to silicon carbide", "design": {"semiconductor": "4H-SiC", "face": "(000-1)", "contact": "Hf5Ga3"}, "name": "Hf₅Ga₃ on 4H-SiC(000-1)", "semiconductor": "4H-SiC", "semiconductor_face": "(000-1)", "contact": "Hf5Ga3", "contact_structure": "relaxed from COD 1523286", "contact_space_group": "P6_3/mcm", "spin": "none, so any magnetic order is left out", "terminating_element": null, "segregated_element": null, "method": "Periodic cells of alternating semiconductor and contact, each with two interfaces and its own orientation of the contact, which takes the strain. The learned potential PET-MAD chose each cell's endings and arrangement. Our DFT code then relaxed all but the semiconductor's middle in r²SCAN (PAW, 480 eV). A barrier joins r²SCAN's Fermi level to the bulk's HSE06 band edges through the electrostatic potential in that middle, with spin–orbit coupling in the valence edge. It is the named face's, and the interface energy is the mean of that face's and the opposite one's. The interface energy is against the bulk semiconductor and the strained contact, whose strain energy is the learned potential's, at the chemical potentials given, which are in the middle of any range that is left free, and against the pure element for any added atoms. That with no reservoir has each cell at the potentials that favour it least, of those that the two crystals allow. A relaxation has settled once its forces are under 0.12 eV/Å and the next step promises under 0.03 eV, or once they are under 0.35 eV/Å and two steps have gained under 0.03 eV.", "check_against_measurements": {"summary": "This method failed its comparison with measurements on such contacts. Against 8 published barriers of cleanly laid or reacted contacts on bare 6H-SiC, it was 0.39 eV off (root mean square), and 0.18 eV too high on average. Seven more, on oxygen-covered 3C-SiC, were 0.71 eV too low. Over all 15, the difference between two contacts was 0.51 eV off, which is worse than the 0.41 eV of predicting none, and had the right sign in only 12 of 23 pairs that differ by 0.2 eV or more. Most compounds, and interface energies, are unchecked. The calculated gaps are 0.11 to 0.14 eV under the measured ones in Hara's thesis (Kyoto University). So these values are this method's, and aren't known to be a real contact's.", "properties": {}}, "notes": ["with one cell, the barrier is that of the arrangement found, and another search could give a different one", "on this polar face the barrier is rough, as the potential's slope in the semiconductor's middle is followed in a straight line to the face", "every interface is clean and at 0 K; the search lets the outer 3 to 4 Å of each crystal mix, which for a reactive metal can take up most or all of the contact, as that may be only 11 Å thick", "the search is short and can miss the lowest arrangement, and the barriers have no image lowering or band bending", "the k-mesh is shifted to leave out the zone's centre, so states at a band's very edge aren't sampled; a negative barrier means that the Fermi level lies in the band, and its size is rough", "VASP supplied the band edges' small steps from the k-mesh to the true extrema, and the spin–orbit shift", "the search could add or remove outer atoms, so the element that meets the contact needn't be the one that usually ends this face"], "electron_barrier_eV": 1.02, "hole_barrier_eV": 2.12, "hse06_band_gap_eV": 3.14, "interface_energy_J_per_m2": 1.35, "interface_energy_with_no_reservoir_J_per_m2": 1.48, "values_are": "means over the cells", "cells_without_a_result": 0, "barrier_standard_error_eV": 0.27, "barrier_standard_error_is": "from the 0.27 eV by which such a contact's cells usually scatter", "chemical_potentials_against_the_elements_eV": {"Si": -0.36, "C": -0.36, "Hf": -0.41, "Ga": -0.68}, "cells": [{"contact_face": "(0001)", "contact_strains_percent": [2.2, 2.2], "area_angstrom2": 57.4, "formula": "C64Ga13Hf23Si63", "electron_barrier_eV": 1.02, "hole_barrier_eV": 2.12, "interface_energy_J_per_m2": 1.35, "rough_electron_barrier_at_the_opposite_face_eV": 0.99, "k_mesh": [4, 4, 1], "largest_force_eV_per_angstrom": 0.09, "relaxation_settled": true, "thickest_mixed_layer_angstrom": 0.1, "contact_atoms": 36, "contact_atoms_over_3.6_angstrom_from_the_semiconductors": 20, "structure_from_the_learned_potential": {"lattice_angstrom": [[6.152, 5.327, 0.0], [-7.689, 2.664, 0.0], [-3.364, -2.041, 34.986]], "species": ["Hf", "Hf", "Ga", "Ga", "Ga", "Hf", "Hf", "Hf", "Ga", "Ga", "C", "Hf", "Hf", "Hf", "Si", "Si", "Si", "Si", "Si", "Si", "Si", "C", "C", "C", "C", "C", "C", "C", "Si", "Si", "Si", "Si", "Si", "Si", "Si", "C", "C", "C", "C", "C", "C", "C", "Si", "Si", "Si", "Si", "Si", "Si", "Si", "C", "C", "C", "C", "C", "C", "C", "Si", "Si", "Si", "Si", "Si", "Si", "Si", "C", "C", "C", "C", "C", "C", "C", "Si", "Si", "Si", "Si", "Si", "Si", "Si", "C", "C", "C", "C", "C", "C", "C", "Si", "Si", "Si", "Si", "Si", "Si", "Si", "C", "C", "C", "C", "C", "C", "C", "Si", "Si", "Si", "Si", "Si", "Si", "Si", "C", "C", "C", "C", "C", "C", "C", "Si", "Si", "Si", "Si", "Si", "Si", "Si", "C", "C", "C", "C", "C", "C", "C", "Si", "Si", "Si", "Si", "Si", "Si", "Si", "C", "C", "C", "C", "C", "C", "C", "Hf", "Hf", "Hf", "Ga", "Ga", "Hf", "Hf", "Ga", "Hf", "Ga", "Ga", "Hf", "Hf", "Hf", "Hf", "Ga", "Ga", "Ga", "Hf", "Hf", "Hf", "Hf", "Hf"], "cartesian_positions_angstrom": [[-1.724, 4.863, -15.076], [-2.81, 1.688, -15.08], [-4.38, 4.006, -14.976], [5.428, 5.108, -14.89], [1.082, 5.052, -14.876], [0.492, 2.3, -14.856], [-5.995, 2.666, -13.022], [2.922, 3.387, -13.019], [2.183, 6.066, -12.669], [-2.001, 6.178, -12.606], [0.996, 2.12, -12.485], [-3.037, 3.508, -12.477], [-0.079, 4.067, -12.468], [-1.184, 1.006, -12.411], [1.479, 2.565, -10.519], [-4.64, 2.625, -10.412], [3.046, 5.318, -10.399], [-3.09, 5.353, -10.387], [-1.528, 2.705, -10.356], [-1.467, 7.917, -10.338], [0.001, 5.426, -10.282], [3.02, 3.522, -9.84], [-1.511, 0.872, -9.832], [-3.096, 3.555, -9.813], [0.03, 3.572, -9.815], [-6.14, 3.534, -9.729], [1.562, 6.233, -9.684], [-1.568, 6.205, -9.656], [3.054, 3.548, -7.901], [-1.529, 0.886, -7.898], [-3.081, 3.558, -7.891], [0.013, 3.567, -7.891], [-6.144, 3.552, -7.85], [1.548, 6.224, -7.827], [-1.548, 6.215, -7.807], [0.0, 1.784, -7.275], [-4.608, 4.447, -7.26], [-3.057, 1.787, -7.263], [4.588, 4.446, -7.262], [-1.538, 4.426, -7.258], [1.539, 4.438, -7.25], [-0.0, 7.109, -7.228], [-0.001, 1.78, -5.36], [1.539, 4.437, -5.349], [-4.61, 4.444, -5.353], [4.603, 4.445, -5.352], [-3.067, 1.781, -5.354], [-1.537, 4.433, -5.352], [0.002, 7.108, -5.338], [-6.151, 3.559, -4.726], [3.075, 3.552, -4.722], [-3.076, 3.553, -4.725], [-1.543, 6.215, -4.73], [-1.535, 0.891, -4.726], [0.0, 3.552, -4.725], [1.544, 6.216, -4.726], [-6.152, 3.552, -2.832], [3.076, 3.552, -2.832], [-3.076, 3.552, -2.832], [-1.538, 6.215, -2.832], [-1.538, 0.888, -2.832], [0.0, 3.552, -2.832], [1.538, 6.215, -2.832], [-4.614, 2.664, -2.209], [-3.076, 5.327, -2.209], [-1.538, 2.664, -2.209], [0.0, 5.327, -2.209], [0.0, 0.0, -2.209], [1.538, 2.664, -2.209], [3.076, 5.327, -2.209], [-4.614, 2.664, -0.315], [-3.076, 5.327, -0.315], [-1.538, 2.664, -0.315], [0.0, 5.327, -0.315], [0.0, 0.0, -0.315], [1.538, 2.664, -0.315], [3.076, 5.327, -0.315], [-6.152, 3.552, 0.315], [3.076, 3.552, 0.315], [-3.076, 3.552, 0.315], [-1.538, 6.215, 0.315], [-1.538, 0.888, 0.315], [0.0, 3.552, 0.315], [1.538, 6.215, 0.315], [-6.152, 3.552, 2.203], [3.076, 3.552, 2.203], [-3.076, 3.552, 2.203], [-1.538, 6.215, 2.203], [-1.538, 0.888, 2.203], [0.0, 3.552, 2.203], [1.538, 6.215, 2.203], [0.0, 1.776, 2.826], [1.538, 4.44, 2.826], [-4.614, 4.44, 2.826], [4.614, 4.44, 2.826], [-3.076, 1.776, 2.826], [-1.538, 4.44, 2.826], [0.0, 7.103, 2.826], [-0.001, 1.776, 4.718], [1.537, 4.439, 4.717], [-4.614, 4.438, 4.719], [4.615, 4.44, 4.72], [-3.077, 1.774, 4.718], [-1.537, 4.439, 4.719], [-0.001, 7.101, 4.716], [-6.153, 3.547, 5.353], [3.076, 3.553, 5.351], [-3.076, 3.548, 5.355], [-1.536, 6.214, 5.359], [-1.539, 0.89, 5.358], [-0.0, 3.552, 5.356], [1.535, 6.213, 5.356], [-6.158, 3.544, 7.23], [3.074, 3.548, 7.229], [1.531, 6.209, 7.236], [-3.067, 3.548, 7.236], [-1.54, 0.899, 7.239], [-1.536, 6.21, 7.241], [0.004, 3.545, 7.239], [-3.076, 5.324, 7.842], [1.543, 2.651, 7.848], [3.07, 5.335, 7.859], [-4.612, 2.656, 7.857], [6.139, 5.323, 7.871], [-1.53, 2.671, 7.887], [0.005, 5.318, 7.885], [-3.09, 5.334, 9.717], [1.546, 2.606, 9.733], [-4.637, 2.687, 9.734], [3.086, 5.351, 9.739], [6.072, 5.34, 9.761], [-0.027, 5.27, 9.787], [-1.494, 2.738, 9.802], [3.085, 3.552, 10.353], [-6.198, 3.503, 10.388], [-1.574, 6.181, 10.412], [-3.081, 3.592, 10.418], [-1.579, 0.965, 10.428], [0.082, 3.512, 10.459], [1.507, 6.22, 10.468], [1.774, 4.372, 12.038], [-0.242, 7.011, 12.053], [-3.252, 2.033, 12.088], [-5.326, 4.165, 12.381], [4.597, 5.204, 12.409], [-2.811, 5.183, 12.516], [-0.218, 2.212, 12.594], [-2.248, 3.088, 14.484], [-0.03, 4.985, 14.499], [-1.613, 7.257, 14.521], [1.991, 3.077, 14.544], [3.221, 5.636, 14.707], [-5.055, 2.777, 14.686], [-3.231, 5.376, 15.806], [-0.136, 1.764, 15.828], [-5.34, 4.079, 17.285], [-0.998, 4.152, 17.213], [4.452, 5.194, 17.373], [-3.182, 2.264, 17.312], [-0.478, 6.906, 17.274], [1.798, 4.281, 17.317], [-0.1, 1.827, 18.785], [-3.185, 5.344, 18.772]]}, "structure_relaxed_in_r2scan": {"lattice_angstrom": [[6.152, 5.327, 0.0], [-7.689, 2.664, 0.0], [-3.384, -2.023, 34.998]], "species": ["Hf", "Hf", "Ga", "Ga", "Ga", "Hf", "Hf", "Hf", "Ga", "Ga", "C", "Hf", "Hf", "Hf", "Si", "Si", "Si", "Si", "Si", "Si", "Si", "C", "C", "C", "C", "C", "C", "C", "Si", "Si", "Si", "Si", "Si", "Si", "Si", "C", "C", "C", "C", "C", "C", "C", "Si", "Si", "Si", "Si", "Si", "Si", "Si", "C", "C", "C", "C", "C", "C", "C", "Si", "Si", "Si", "Si", "Si", "Si", "Si", "C", "C", "C", "C", "C", "C", "C", "Si", "Si", "Si", "Si", "Si", "Si", "Si", "C", "C", "C", "C", "C", "C", "C", "Si", "Si", "Si", "Si", "Si", "Si", "Si", "C", "C", "C", "C", "C", "C", "C", "Si", "Si", "Si", "Si", "Si", "Si", "Si", "C", "C", "C", "C", "C", "C", "C", "Si", "Si", "Si", "Si", "Si", "Si", "Si", "C", "C", "C", "C", "C", "C", "C", "Si", "Si", "Si", "Si", "Si", "Si", "Si", "C", "C", "C", "C", "C", "C", "C", "Hf", "Hf", "Hf", "Ga", "Ga", "Hf", "Hf", "Ga", "Hf", "Ga", "Ga", "Hf", "Hf", "Hf", "Hf", "Ga", "Ga", "Ga", "Hf", "Hf", "Hf", "Hf", "Hf"], "cartesian_positions_angstrom": [[-1.717, 4.903, -15.085], [-2.817, 1.725, -15.067], [-4.382, 4.042, -14.965], [5.451, 5.143, -14.879], [1.066, 5.083, -14.886], [0.528, 2.315, -14.861], [-5.957, 2.68, -13.033], [2.942, 3.366, -12.92], [2.165, 6.042, -12.7], [-1.95, 6.161, -12.618], [0.98, 2.116, -12.456], [-3.034, 3.473, -12.466], [-0.086, 4.07, -12.504], [-1.195, 0.97, -12.385], [1.466, 2.551, -10.51], [-4.668, 2.639, -10.426], [3.037, 5.325, -10.433], [-3.062, 5.35, -10.42], [-1.534, 2.718, -10.371], [-1.455, 7.916, -10.327], [-0.018, 5.425, -10.328], [3.028, 3.522, -9.867], [-1.508, 0.875, -9.84], [-3.105, 3.554, -9.806], [0.027, 3.568, -9.796], [-6.148, 3.544, -9.693], [1.547, 6.232, -9.696], [-1.563, 6.209, -9.645], [3.054, 3.542, -7.916], [-1.53, 0.883, -7.902], [-3.081, 3.551, -7.893], [0.012, 3.559, -7.891], [-6.146, 3.551, -7.838], [1.543, 6.22, -7.841], [-1.547, 6.216, -7.808], [-0.004, 1.78, -7.26], [-4.606, 4.445, -7.253], [-3.061, 1.78, -7.261], [4.586, 4.442, -7.26], [-1.538, 4.425, -7.252], [1.539, 4.435, -7.25], [0.002, 7.105, -7.215], [-0.004, 1.778, -5.356], [1.539, 4.435, -5.353], [-4.609, 4.444, -5.353], [4.599, 4.443, -5.356], [-3.069, 1.778, -5.357], [-1.538, 4.431, -5.353], [0.002, 7.104, -5.336], [-6.151, 3.557, -4.722], [3.073, 3.551, -4.719], [-3.077, 3.55, -4.722], [-1.545, 6.214, -4.726], [-1.537, 0.888, -4.722], [-0.0, 3.551, -4.722], [1.543, 6.214, -4.722], [-6.152, 3.552, -2.832], [3.076, 3.552, -2.832], [-3.076, 3.552, -2.832], [-1.538, 6.215, -2.832], [-1.538, 0.888, -2.832], [0.0, 3.552, -2.832], [1.538, 6.215, -2.832], [-4.614, 2.664, -2.209], [-3.076, 5.327, -2.209], [-1.538, 2.664, -2.209], [0.0, 5.327, -2.209], [0.0, 0.0, -2.209], [1.538, 2.664, -2.209], [3.076, 5.327, -2.209], [-4.614, 2.664, -0.315], [-3.076, 5.327, -0.315], [-1.538, 2.664, -0.315], [0.0, 5.327, -0.315], [0.0, 0.0, -0.315], [1.538, 2.664, -0.315], [3.076, 5.327, -0.315], [-6.152, 3.552, 0.315], [3.076, 3.552, 0.315], [-3.076, 3.552, 0.315], [-1.538, 6.215, 0.315], [-1.538, 0.888, 0.315], [0.0, 3.552, 0.315], [1.538, 6.215, 0.315], [-6.152, 3.552, 2.203], [3.076, 3.552, 2.203], [-3.076, 3.552, 2.203], [-1.538, 6.215, 2.203], [-1.538, 0.888, 2.203], [0.0, 3.552, 2.203], [1.538, 6.215, 2.203], [0.0, 1.776, 2.826], [1.538, 4.44, 2.826], [-4.614, 4.44, 2.826], [4.614, 4.44, 2.826], [-3.076, 1.776, 2.826], [-1.538, 4.44, 2.826], [0.0, 7.103, 2.826], [0.002, 1.772, 4.721], [1.539, 4.434, 4.718], [-4.612, 4.435, 4.721], [4.617, 4.436, 4.722], [-3.075, 1.771, 4.72], [-1.535, 4.435, 4.72], [0.002, 7.097, 4.718], [-6.15, 3.542, 5.351], [3.078, 3.55, 5.348], [-3.073, 3.544, 5.35], [-1.532, 6.21, 5.355], [-1.537, 0.885, 5.356], [0.003, 3.547, 5.353], [1.538, 6.208, 5.352], [-6.152, 3.538, 7.238], [3.076, 3.543, 7.234], [1.537, 6.201, 7.24], [-3.064, 3.541, 7.236], [-1.536, 0.89, 7.246], [-1.532, 6.203, 7.245], [0.01, 3.539, 7.241], [-3.076, 5.318, 7.84], [1.547, 2.645, 7.849], [3.072, 5.326, 7.864], [-4.604, 2.646, 7.854], [6.145, 5.316, 7.869], [-1.526, 2.665, 7.879], [0.01, 5.31, 7.883], [-3.09, 5.324, 9.716], [1.547, 2.603, 9.744], [-4.635, 2.67, 9.736], [3.092, 5.334, 9.756], [6.098, 5.328, 9.764], [-0.024, 5.26, 9.79], [-1.502, 2.712, 9.793], [3.092, 3.542, 10.369], [-6.173, 3.498, 10.368], [-1.568, 6.17, 10.399], [-3.081, 3.58, 10.408], [-1.566, 0.934, 10.411], [0.07, 3.497, 10.456], [1.513, 6.21, 10.47], [1.751, 4.376, 12.08], [-0.279, 6.963, 12.098], [-3.287, 2.078, 12.124], [-5.364, 4.156, 12.366], [4.594, 5.248, 12.394], [-2.812, 5.214, 12.479], [-0.247, 2.27, 12.6], [-2.282, 3.128, 14.495], [-0.082, 5.003, 14.55], [-1.631, 7.354, 14.516], [1.982, 3.115, 14.559], [3.224, 5.655, 14.71], [-5.072, 2.847, 14.695], [-3.202, 5.434, 15.838], [-0.17, 1.868, 15.875], [-5.352, 4.112, 17.285], [-1.008, 4.217, 17.278], [4.432, 5.257, 17.386], [-3.184, 2.33, 17.299], [-0.528, 6.976, 17.324], [1.789, 4.3, 17.337], [-0.106, 1.893, 18.804], [-3.207, 5.394, 18.77]]}}], "notes_on_the_results": {"notes": ["the search could add or remove atoms at the chemical potentials given, as if from a reservoir, and the interface energy includes what that gained; had the two crystals been their only source, with pure elements left over, the same cells would give 1.48 J/m², or less if those elements reacted in turn"]}, "run_times": ["structure search with the learned potential PET-MAD (163 atoms): 659 s on 16 vCPUs (Intel Xeon).", "r²SCAN relaxation in our DFT code (163 atoms): 162 s on 16 vCPUs (AMD EPYC).", "r²SCAN single point in our DFT code (163 atoms): 437 s on 16 vCPUs (AMD EPYC)."]}